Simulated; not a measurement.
{"formula": "PtP2S6", "space_group": "C2", "property": "point defect", "of": {"defect": "As on S's site", "site": ["S", "4c", 0.2372, 0.1596, 0.2427]}, "method": {"name": "r²SCAN+rVV10 supercell at one k-point, searched from several starting structures in PBEsol, corrected for its size, and set against HSE06's band edges", "program": "VASP 6.6.1, with our DFT code for the band edges and the permittivity, and pydefect 0.10.1 for the correction", "known_error": "Twenty-four acceptors' levels were 0.26 eV from measured ones on average, and mostly too deep; formation energies were 0.5 eV off for Schottky and Frenkel pairs, nearly all in halides, and a like calculation of neutral oxygen vacancies was 0.8 eV off."}, "notes": ["Charges from +1 to −3 were calculated, in a supercell of 54 atoms whose images lie 10.0 Å apart. There, at one mean-value k-point, away from Γ, VASP relaxed 20 defect structures with PBEsol, and then, with r²SCAN+rVV10, the best at each charge that the defect held. A relaxation stops, often at its first step in the second functional, once it is predicted to gain under 4 meV more in the first or 8 meV in the second, and that gain is counted. One that runs out of steps may have up to 50 meV left. The size correction (after Kumagai and Oba) uses a static permittivity of 5.3 to 11.5 by axis. Of three sites it is on the one that is lowest at a charge of −1, by 0.12 and 0.15 eV in PBEsol. Its other charges were started only there, and on another site its levels may differ.", "This method has missed carriers that trap themselves on low-spin Co in its oxides, so it may miss one on Pt here, and a level near a band edge may in truth be deeper.", "The remaining notes are on the crystal's structure and ground state.", "The gap in r²SCAN+rVV10 is typically 20 to 30% too narrow, by our tests."], "caution": "Some of these results are doubtful; see the notes after them.", "structure": {"cell": {"a": 5.784, "b": 10.016, "c": 6.705, "beta": 106.22}, "sites": [["Pt", "2a", 0, 0, 0], ["P", "4c", 0.0548, 0.6667, 0.1679], ["S", "4c", 0.2378, 0.8411, 0.2447], ["S", "4c", 0.2372, 0.1596, 0.2427], ["S", "4c", 0.2398, -0.0002, 0.7568]], "relaxed_in": "r²SCAN+rVV10", "starting_structure": "a calculated one from the Alexandria database"}, "values": {"host_band_gap_eV": 1.91, "stable_charges": null, "transition_levels": [{"charges": "+1/0", "above_valence_band_eV": 0.51, "below_conduction_band_eV": 1.41}, {"charges": "0/-1", "above_valence_band_eV": null, "below_conduction_band_eV": null}, {"charges": "-1/-3", "above_valence_band_eV": null, "below_conduction_band_eV": null}], "formation_energy_with_fermi_level_at_valence_band_top_eV": {"+1": 0.99, "0": 1.49, "-1": null, "-2": 4.81, "-3": null}, "formation_energy_with_fermi_level_in_mid_gap_eV": 1.49, "growth_for_these_energies": {"favours_the_defect": "most", "chemical_potentials_from_elements_at_0_K_eV": {"As": -0.61, "S": -0.06}, "in_equilibrium_with": ["the phases into which the crystal would decompose, in its place", "solid PtP₂ from the Materials Project", "solid P₄S₁₀ from the Materials Project", "solid PtS₂ from the Materials Project", "solid AsPS₄ (structure by analogy)"]}, "unpaired_electrons": {"+1": 0, "0": 1, "-1": 0, "-3": 0}, "capture_of_a_carrier": {"charge_before": 1, "captures": "electron", "zero_phonon_line_eV": 1.4, "relaxation_energy_eV": 0.68, "mean_phonon_energy_meV": 15, "huang_rhys_factor": 44.6, "classical_barrier_to_nonradiative_capture_eV": 0.19, "emission_peak_if_radiative_eV": 0.72, "emission_width_at_300_K_eV": 0.45}}, "ground_state": {"method": "r²SCAN+rVV10", "program": "our DFT code", "energy_above_hull_meV_per_atom": 8, "magnetic_order": "none"}, "notes_on_the_results": {"notes": ["Aligned by the mean electrostatic potential, HSE06's valence-band top lies 0.40 eV below r²SCAN+rVV10's, and its conduction-band bottom 0.24 eV above r²SCAN+rVV10's, whose gap is 1.27 eV with the supercell's settings. These values leave out spin–orbit coupling, which narrows the ground state's gap by 0.06 eV. Unless it is said below, a deep level stays put while those edges move, so its depth changes by that edge's shift.", "At a charge of 0, with one unpaired electron and 61% of the atoms' spin on one As, it has 1 P at 2.34 Å and 1 Pt at 2.48 Å, where S had 1 P at 2.04 Å and 1 Pt at 2.42 Å, and lies 0.3 Å off the site. At a charge of +1, it has 1 Pt at 2.44 Å, 2 S at 2.51 to 2.64 Å and 1 P at 2.87 Å, where S had 1 P at 2.04 Å and 1 Pt at 2.42 Å, and lies 1.0 Å off the site. At a charge of −3, it has 1 P at 2.31 Å, 1 Pt at 2.62 Å and 1 S at 2.67 Å, where S had 1 P at 2.04 Å and 1 Pt at 2.42 Å, and lies 0.5 Å off the site, and one S atom has moved 0.8 Å towards the defect's site.", "These energies put the crystal 8 meV per atom above its competing phases of other formulas, which is within the functional's error, so it is taken as level with them, which narrows the chemical potentials' range or fixes them.", "At a charge of +1 the defect can capture an electron from the conduction-band bottom, which frees 1.40 eV. The atoms then move, by 6.8 amu^½ Å in mass-weighted distance, and give 0.68 eV to phonons, so the emission peaks at 0.72 eV. Of that relaxation, 0.02 eV is the correction for the cell's size, mostly for the ions' polarisation beyond it. The motion and its forces are only those within the cell. By the forces that set off that motion, the phonons' mean energy is 15 meV, and so the Huang–Rhys factor is 45. That makes the band 0.24 eV wide at half its height in the cold, and 0.45 eV at 300 K. The two states' parabolas cross 0.19 eV up, which is the classical barrier to capture without light. Any error in HSE06's gap passes into these energies. Stiff modes rule the phonons' mean energy, so the Huang–Rhys factor is a lower bound. In our tests in GaN, this method's emission peaks were 0.15 to 0.9 eV too low.", "The closed shell at a charge of −1 came out unstable beside a stable open one, from whose structure it wasn't started. So a lower form or spin of it may have been missed, and its energy and levels aren't settled.", "These numbers aren't settled, and are only for information. The charges that came out stable are +1, 0 and −3. With the Fermi level at the valence-band top, the formation energy came out at 3.54 eV at a charge of −1 and 6.31 eV at −3. Counted from the valence-band top, the runs put the level (0/−3) at 1.61 eV.", "The supercell's shape and volume were held, and the strain around this As reaches its images, so the formation energies may be too high or too low.", "The energy at a charge of −3 and the levels beside it aren't settled, since they turn on whether one of its orbitals shifts with a band edge from r²SCAN to HSE06. Its structure at a charge of −1 isn't described here, and may differ by bonds that are broken or made. Only the nearest neighbours are listed, so longer bonds may be left out."]}, "run_times": {"this_property": ["Our DFT code, r²SCAN single point, 2 runs (9 atoms): 7 s (48 k-points) and 19 s (192 k-points) on 4 vCPUs (AMD EPYC).", "Our DFT code, r²SCAN single point with band energies, 3 runs (9 atoms, 48 k-points): from 9 s (bands at 10 k-points) to 23 s (bands at 120 k-points) on 4 vCPUs (AMD EPYC), summing to 44 s.", "Our DFT code, HSE06 single point with band energies (9 atoms, 100 k-points, bands at 8 k-points): 1.9 min on 16 vCPUs (Intel Xeon).", "Our DFT code, r²SCAN single point with band energies (9 atoms, 100 k-points, bands at 4 k-points): 11 s on 4 vCPUs (Intel Xeon).", "Our DFT code, r²SCAN DFPT Γ-point phonons, permittivity and Born charges with their ground state (9 atoms, 108 k-points, further k-points of its own for the field's response): 54 s on 16 vCPUs (Intel Xeon).", "pydefect, finite-size charge corrections, 22 runs: 2 to 5 s each on 4 vCPUs, summing to 63 s.", "Its runs, timed or not, include those on the perfect crystal, and any on an element, but not those behind its hull of competing phases."]}}